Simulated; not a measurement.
{"formula": "MoS2", "space_group": "P6_3/mmc", "property": "a dopant's or impurity's charge states, levels and formation energy", "of": {"defect": "interstitial Al"}, "series": ["Guests between the atoms in MoS2 (P6_3/mmc)", "Al between the atoms in different crystals"], "results": {"r²SCAN+rVV10": {"method": {"name": "r²SCAN+rVV10 supercell at one k-point, searched from several starting structures in PBEsol, corrected for its size, and set against HSE06's band edges, with the energies of the states that are stable or nearly so from a larger supercell of 114 atoms at four k-points", "program": "VASP 6.6.1 for the supercells and the alignment of the band edges, and our DFT code for the host's permittivities, gap in HSE06 and competing phases, with our own scripts for the search, the relaxations and the size correction", "known_error": "As it's run here, against 10 measured levels of interstitials (all in Si or Ge), this method was 0.08 eV off on average, or 7% of the gap (18% at worst), where guessing mid-gap is 27% off. Any that it didn't find in the gap (2) count as at its edge. That passed our mark. The tests of the method as it's run here weren't blind: the calculation, and our rules for which values count, were refined after results on those cases had been seen, though nothing was fitted to them. Formation energies were checked only for 8 interstitial 3d metals in Si, and were 0.43 eV (16%) from measured ones on average, and mostly too low.", "formation_energies": "They are VASP's, all lowered by 0.04 eV, which is our DFT code's difference from it on single points at a charge of +1, each with its own elements. That is because VASP's PAW files here are lighter."}, "values": {"host_band_gap_in_HSE06_eV": 1.48, "stable_charges": [3, 2, 1, 0], "further_charges_may_be_stable": true, "transition_levels": [{"charges": "+3/+2", "above_valence_band_eV": 0.04, "below_conduction_band_eV": 1.43}, {"charges": "+2/+1", "above_valence_band_eV": 0.41, "below_conduction_band_eV": 1.07}, {"charges": "+1/0", "rests_on": "a hydrogen-like model with r²SCAN's band mass", "above_valence_band_eV": 1.39, "below_conduction_band_eV": 0.09, "kind": "shallow donor"}], "formation_energy_with_fermi_level_at_valence_band_top_eV": {"+3": 1.26, "+2": 1.31, "+1": 1.71, "0": 3.1}, "formation_energy_with_fermi_level_in_mid_gap_eV": 2.45, "growth_for_these_energies": {"favours_the_defect": "most", "chemical_potentials_from_elements_at_0_K_eV": {"Al": -1.21}, "in_equilibrium_with": ["solid AlMo₄S₈ from the Materials Project"]}, "unpaired_electrons": {"+3": 0, "+2": 1, "+1": 0}, "capture_of_a_carrier": {"check_of_the_relaxation_energy": {"method": "r²SCAN+rVV10 in VASP, on its own structures, corrected for each cell's size", "in_the_first_supercell_at_one_k_point_eV": 0.03, "in_114_atoms_with_four_k_points_eV": 0.02}, "charge_before": 2, "captures": "electron", "zero_phonon_line_eV": 1.07, "relaxation_energy_eV": 0.03, "mean_phonon_energy_meV": null, "huang_rhys_factor": null, "classical_barrier_to_nonradiative_capture_eV": null, "emission_peak_if_radiative_eV": 1.05, "emission_width_at_300_K_eV": 0.09}}, "bader_charges": {"method": "Bader's partition of r²SCAN+rVV10's density in our DFT code, on VASP's structures and spins, in units of e. They are usually much smaller than formal charges.", "by_the_cell's_charge": {"+3": {"guest": 2.38, "nearest_neighbours": [{"element": "S", "count": 6, "mean_charge": -0.92, "in_the_perfect_crystal": -0.66}]}, "+2": {"guest": 2.26, "nearest_neighbours": [{"element": "S", "count": 6, "mean_charge": -0.92, "in_the_perfect_crystal": -0.66}]}, "+1": {"guest": 2.12, "nearest_neighbours": [{"element": "S", "count": 6, "mean_charge": -0.92, "in_the_perfect_crystal": -0.66}]}}}, "second_code": {"method": "Our DFT code repeated the stable states in r²SCAN+rVV10 as single points on VASP's structures and spins, with its own PAW files and its own energies of the elements. It then searched each for a lower electronic state, with the spin free and the atoms held. The structures, the band edges, any change in a larger supercell and any hydrogen-like estimate are taken from the first calculation, so those aren't checked.", "levels_above_valence_band": {"(+3/+2)": {"VASP_eV": 0.04, "dft_eV": 0.07, "difference_as_percent_of_the_gap": 1.4}, "(+2/+1)": {"VASP_eV": 0.41, "dft_eV": 0.42, "difference_as_percent_of_the_gap": 0.7}}, "formation_energy_from_the_elements_in_mid_gap": {"VASP_eV": 1.28, "dft_eV": 1.25, "difference_as_percent": -2.7}, "search_by_charge": {"+3": "It found no state more than 0.05 eV lower.", "+2": "It found no state more than 0.05 eV lower.", "+1": "It found no state more than 0.05 eV lower."}}, "g0w0": {"method": "Our DFT code ran G₀W₀ from r²SCAN, without spin–orbit coupling, on the host's own cell, with a k-mesh of 5×5×2, and on the defect's closed shells, with the supercell's 54 sites and one k-point. A closed shell's quasiparticle gives the level with the atoms held, and our own code corrects that for the cell's size, taking its charge as a point. It also adds the change that treating the layers as dielectric slabs makes to r²SCAN+rVV10's level in that cell. VASP's energy of the relaxation that follows is added where an electron leaves, and subtracted where one arrives. A level that takes several electrons at once is the mean of its steps. These levels weren't converged in the cell's size or checked against measurements, and a d or f level can depend strongly on the functional from which G₀W₀ starts.", "host's_gap_eV": 1.41, "levels": {"(+3/+2)": {"r²SCAN+rVV10's_level_as_percent_of_HSE06's_gap": 3, "G₀W₀'s_level_above_its_valence_band_eV": -0.18, "as_percent_of_its_gap": -13, "steps": [{"from_charge": 3, "to_charge": 2, "G₀W₀'s_level_with_the_atoms_held_eV": -0.06, "r²SCAN+rVV10's_relaxation_energy_eV": 0.04, "change_in_a_larger_supercell_eV": -0.09}]}, "(+2/+1)": {"r²SCAN+rVV10's_level_as_percent_of_HSE06's_gap": 27, "G₀W₀'s_level_above_its_valence_band_eV": 0.18, "as_percent_of_its_gap": 13, "steps": [{"from_charge": 1, "to_charge": 2, "G₀W₀'s_level_with_the_atoms_held_eV": 0.2, "r²SCAN+rVV10's_relaxation_energy_eV": 0.03, "change_in_a_larger_supercell_eV": -0.06}]}}}}, "HSE06": {"method": {"name": "HSE06 supercell at one k-point, with the atoms relaxed from where r²SCAN+rVV10 left them after a search in PBEsol, and corrected for its size, with r²SCAN+rVV10's changes of energy in a larger supercell of 114 atoms at four k-points", "program": "Our DFT code, after the semilocal runs in VASP 6.6.1, with our own scripts for the search, the relaxations and the size correction", "known_error": "As it's run here, against 9 measured levels of interstitials (all in Si or Ge), this method was 0.13 eV off on average, or 12% of the gap (28% at worst), where guessing mid-gap is 26% off. Any that it didn't find in the gap (2) count as at its edge. That missed our pass mark, since it lacked over a fifth of the levels. It gave no value for 1 more. The tests of the method as it's run here weren't blind: the calculation, and our rules for which values count, were refined after results on those cases had been seen, though nothing was fitted to them."}, "values": {"host_band_gap_eV": 1.35, "stable_charges": [3, 2, 1, 0], "further_charges_may_be_stable": true, "transition_levels": [{"charges": "+3/+2", "above_valence_band_eV": 0.02, "below_conduction_band_eV": 1.32}, {"charges": "+2/+1", "above_valence_band_eV": 0.37, "below_conduction_band_eV": 0.98}, {"charges": "+1/0", "rests_on": "a hydrogen-like model with r²SCAN's band mass", "above_valence_band_eV": 1.26, "below_conduction_band_eV": 0.09, "kind": "shallow donor"}], "capture_of_a_carrier": {"check_of_the_relaxation_energy": {"method": "r²SCAN+rVV10 in VASP, on its own structures, corrected for each cell's size", "in_the_first_supercell_at_one_k_point_eV": 0.03, "in_114_atoms_with_four_k_points_eV": 0.02}, "charge_before": 2, "captures": "electron", "zero_phonon_line_eV": 0.98, "relaxation_energy_eV": 0.02, "mean_phonon_energy_meV": null, "huang_rhys_factor": null, "classical_barrier_to_nonradiative_capture_eV": null, "emission_peak_if_radiative_eV": 0.95, "emission_width_at_300_K_eV": 0.08}}}, "DD-RSH-CAM": {"method": {"name": "DD-RSH-CAM supercell at one k-point, with the atoms relaxed from where r²SCAN+rVV10 left them after a search in PBEsol, and corrected for its size, with r²SCAN+rVV10's changes of energy in a larger supercell of 114 atoms at four k-points", "program": "Our DFT code, after the semilocal runs in VASP 6.6.1, with our own scripts for the search, the relaxations and the size correction", "known_error": "As it's run here, against 9 measured levels of interstitials (all in Si or Ge), this method was 0.23 eV off on average, or 20% of the gap (54% at worst), and mostly too high, where guessing mid-gap is 26% off. Any that it didn't find in the gap (2) count as at its edge. That missed our pass mark, since it lacked over a fifth of the levels. It gave no value for 1 more. The tests of the method as it's run here weren't blind: the calculation, and our rules for which values count, were refined after results on those cases had been seen, though nothing was fitted to them."}, "values": {"host_band_gap_eV": 1.38, "stable_charges": [2, 1, 0], "further_charges_may_be_stable": true, "transition_levels": [{"charges": "+2/+1", "above_valence_band_eV": 0.32, "below_conduction_band_eV": 1.06}, {"charges": "+1/0", "rests_on": "a hydrogen-like model with r²SCAN's band mass", "above_valence_band_eV": 1.29, "below_conduction_band_eV": 0.09, "kind": "shallow donor"}], "capture_of_a_carrier": {"check_of_the_relaxation_energy": {"method": "r²SCAN+rVV10 in VASP, on its own structures, corrected for each cell's size", "in_the_first_supercell_at_one_k_point_eV": 0.03, "in_114_atoms_with_four_k_points_eV": 0.02}, "charge_before": 2, "captures": "electron", "zero_phonon_line_eV": 1.06, "relaxation_energy_eV": 0.03, "mean_phonon_energy_meV": null, "huang_rhys_factor": null, "classical_barrier_to_nonradiative_capture_eV": null, "emission_peak_if_radiative_eV": 1.03, "emission_width_at_300_K_eV": 0.09}}}}, "agreement": "The functionals r²SCAN+rVV10, HSE06 and DD-RSH-CAM agree that this defect can turn positive (a donor level), but not on its charges: in r²SCAN+rVV10 and HSE06 it is stable at a charge of +3, +2, +1 and 0; in DD-RSH-CAM at +2, +1 and 0. A level counts here however deep it is, and needn't dope the crystal. Further charges may be stable in each. Of the levels that can be compared, (+2/+1) differs most: r²SCAN+rVV10, HSE06 and DD-RSH-CAM put it 28%, 27% and 23% of the way up their gaps, and differ by 5% of the gap. These results aren't independent: the hybrids start from r²SCAN+rVV10's structures and spins, or from each other's, and try no other charge, and r²SCAN+rVV10 takes HSE06's band edges.", "formation_energy_from_the_elements_in_mid_gap": {"about": "The guest comes from its element at 0 K, and any atom that it replaces returns to its own, so no compound limits their chemical potentials. The Fermi level is in the middle of HSE06's gap, and each method has its own lowest charge there. The elements have r²SCAN's structures and magnetic orders in each method, but for weak moments and moves worth under 0.05 eV, and any change that r²SCAN found in a larger supercell is added in each. Unless it's noted otherwise, the r²SCAN and rev-vdW-DF2 values are VASP's, shifted by our DFT code's difference from it on single points in r²SCAN. The HSE06 value comes from the same code and supercells as its levels, with no dispersion forces. The rev-vdW-DF2 value comes from single points in VASP on r²SCAN's structures and spins, at each charge within 0.5 eV of the lowest in r²SCAN. HSE06's and rev-vdW-DF2's formation energies haven't been checked against measurements.", "r²SCAN+rVV10": {"program": "VASP, shifted towards our DFT code", "charge": 1, "energy_eV": 1.25}, "HSE06": {"program": "our DFT code", "charge": 1, "energy_eV": 1.5, "by_charge_with_fermi_level_at_valence_band_top_eV": {"+3": 0.43, "+2": 0.45, "+1": 0.82}}, "rev-vdW-DF2": {"program": "VASP, shifted towards our DFT code", "charge": 1, "energy_eV": 1.14}, "agreement": {"on_the_sign": "they agree", "spread_eV": 0.36, "spread_as_percent_of_the_mean_size": 28}}, "explaining_quantities": {"about": "These are for the first supercell, and the charges that came out stable, except those whose energy is only an estimate. Each functional relaxes from the last one's structure, and stops once it's predicted to gain under 8 meV more (16 in r²SCAN, after its first step), so distances may be a few hundredths of an Å off its own minimum, or still the last one's. One k-point can split bonds that should be equal, by as much as 6% for a soft centre in a narrow gap, and so a splitting of that size doesn't show a real distortion. A guest's move off its site may be false too. Orbitals are Kohn–Sham ones at the supercell's one k-point, which misses the band edges, and count from that functional's own valence-band top with no correction for the cell's charge, so they aren't transition levels. The nearest atoms needn't all be bonded.", "host_band_edges_on_r²SCAN+rVV10's_structure_with_the_mean_potentials_aligned": {"r²SCAN+rVV10": {"valence_band_top_eV": 0.0, "conduction_band_bottom_eV": 1.02}, "HSE06": {"valence_band_top_eV": -0.29, "conduction_band_bottom_eV": 1.19}}, "host_static_permittivity_in_r²SCAN_principal_values": [5.8, 14.8, 14.8], "r²SCAN+rVV10": {"moments_and_shares": "within VASP's atomic spheres", "by_charge": {"+3": {"no_atom_moved_in_this_functional": true, "nearest_atoms_Å": {"S": [2.39, 2.39, 2.39, 2.39, 2.4, 2.4]}, "largest_move_of_a_host_atom_Å": 0.04, "the_cell's_moment_μB": 0, "highest_filled_orbital": {"eV": -0.35, "percent_on_the_guest": 0}, "lowest_empty_orbital": {"eV": 0.47, "percent_on_the_guest": 10}}, "+2": {"no_atom_moved_in_this_functional": true, "nearest_atoms_Å": {"S": [2.4, 2.41, 2.41, 2.41, 2.41, 2.41]}, "largest_move_of_a_host_atom_Å": 0.04, "the_cell's_moment_μB": 1, "moment_on_the_guest_μB": 0.1, "highest_filled_orbital": {"eV": 0.35, "percent_on_the_guest": 11}, "lowest_empty_orbital": {"eV": 0.57, "percent_on_the_guest": 10}}, "+1": {"nearest_atoms_Å": {"S": [2.41, 2.42, 2.42, 2.43, 2.44, 2.44]}, "largest_move_of_a_host_atom_Å": 0.07, "the_cell's_moment_μB": 0, "highest_filled_orbital": {"eV": 0.45, "percent_on_the_guest": 10}, "lowest_empty_orbital": {"eV": 1.2, "percent_on_the_guest": 1}}}}, "HSE06": {"moments_and_shares": "Hirshfeld's and Voronoi's, in our DFT code", "by_charge": {"+3": {"nearest_atoms_Å": {"S": [2.39, 2.39, 2.39, 2.39, 2.4, 2.4]}, "largest_move_of_a_host_atom_Å": 0.04, "the_cell's_moment_μB": 0, "highest_filled_orbital": {"eV": -0.38, "percent_on_the_guest": 0}, "lowest_empty_orbital": {"eV": 0.88, "percent_on_the_guest": 13}}, "+2": {"no_atom_moved_in_this_functional": true, "nearest_atoms_Å": {"S": [2.42, 2.42, 2.42, 2.42, 2.42, 2.42]}, "largest_move_of_a_host_atom_Å": 0.04, "the_cell's_moment_μB": 1, "moment_on_the_guest_μB": 0.14, "highest_filled_orbital": {"eV": 0.45, "percent_on_the_guest": 15}, "lowest_empty_orbital": {"eV": 0.96, "percent_on_the_guest": 14}}, "+1": {"nearest_atoms_Å": {"S": [2.43, 2.43, 2.44, 2.44, 2.45, 2.45]}, "largest_move_of_a_host_atom_Å": 0.06, "the_cell's_moment_μB": 0, "highest_filled_orbital": {"eV": 0.56, "percent_on_the_guest": 15}, "lowest_empty_orbital": {"eV": 1.61, "percent_on_the_guest": 5}}}}, "DD-RSH-CAM": {"moments_and_shares": "Hirshfeld's and Voronoi's, in our DFT code", "by_charge": {"+2": {"no_atom_moved_in_this_functional": true, "nearest_atoms_Å": {"S": [2.42, 2.42, 2.42, 2.42, 2.43, 2.42]}, "largest_move_of_a_host_atom_Å": 0.04, "the_cell's_moment_μB": 1, "moment_on_the_guest_μB": 0.13, "highest_filled_orbital": {"eV": 0.37, "percent_on_the_guest": 15}, "lowest_empty_orbital": {"eV": 0.94, "percent_on_the_guest": 14}}, "+1": {"nearest_atoms_Å": {"S": [2.43, 2.43, 2.44, 2.44, 2.45, 2.45]}, "largest_move_of_a_host_atom_Å": 0.06, "the_cell's_moment_μB": 0, "highest_filled_orbital": {"eV": 0.48, "percent_on_the_guest": 15}, "lowest_empty_orbital": {"eV": 1.64, "percent_on_the_guest": 4}}}}}, "structure": {"host": {"relaxed_in": "r²SCAN+rVV10", "relaxed_by": "our DFT code", "cell": {"a": 3.173, "c": 12.436}, "sites": [["Mo", "2c", "1/3", "2/3", 0.25], ["S", "4f", "1/3", "2/3", 0.6249]], "starting_structure": "a measured one from the Crystallography Open Database"}, "defect_in_r²SCAN+rVV10": {"supercell_vectors_Å": [[9.52, 0.0, 0.0], [4.76, 8.244, 0.0], [0.0, 0.0, 12.436]], "the_16_nearest_atoms_from_the_guest_by_charge_Å": {"+3": [["S", 1.56, -0.9, -1.57], ["S", 1.56, 0.89, 1.57], ["S", -1.56, 0.9, 1.57], ["S", -1.56, -0.89, -1.57], ["S", 0.0, -1.82, 1.56], ["S", -0.01, 1.82, -1.56], ["Mo", 0.0, -1.83, -3.14], ["Mo", -0.01, 1.83, 3.14], ["Mo", 1.6, 0.94, -3.13], ["Mo", -1.6, -0.94, 3.13], ["Mo", 1.59, -0.94, 3.14], ["Mo", -1.6, 0.94, -3.14], ["S", 0.0, -3.66, -1.57], ["S", 0.0, 3.66, 1.58], ["S", 3.17, 1.85, -1.57], ["S", -3.18, -1.85, 1.57]], "+2": [["S", 1.58, -0.9, -1.58], ["S", -1.58, 0.9, 1.58], ["S", 0.0, -1.83, 1.57], ["S", 1.58, 0.9, 1.58], ["S", 0.0, 1.83, -1.57], ["S", -1.58, -0.9, -1.58], ["Mo", 0.0, -1.83, -3.14], ["Mo", 0.0, 1.83, 3.14], ["Mo", 1.59, -0.94, 3.14], ["Mo", 1.6, 0.94, -3.14], ["Mo", -1.6, -0.94, 3.14], ["Mo", -1.59, 0.94, -3.14], ["S", 0.0, -3.66, -1.58], ["S", 0.0, 3.66, 1.58], ["S", 3.18, 1.85, -1.58], ["S", 3.18, -1.85, 1.58]], "+1": [["S", 0.0, -1.82, 1.58], ["S", 0.01, 1.82, -1.59], ["S", -1.58, 0.92, 1.59], ["S", 1.59, -0.92, -1.59], ["S", -1.59, -0.92, -1.6], ["S", 1.6, 0.93, 1.6], ["Mo", -1.59, -0.91, 3.16], ["Mo", 1.6, -0.91, 3.16], ["Mo", -1.59, 0.92, -3.16], ["Mo", 0.0, 1.84, 3.16], ["Mo", 0.0, -1.84, -3.16], ["Mo", 1.6, 0.92, -3.16], ["S", -3.18, -1.83, 1.6], ["S", -3.18, 1.83, -1.6], ["S", 3.18, -1.83, 1.6], ["S", 3.18, 1.83, -1.61]]}}}, "notes": {"on all the methods": ["Charges from +3 to +1 were calculated, in a supercell of 54 atoms whose images lie 9.5 Å apart. There, at one mean-value k-point, away from Γ, VASP relaxed 38 defect structures with PBEsol, and then, with r²SCAN+rVV10, the best at each charge that the defect held. A relaxation stops, often at its first step in the second functional, once it is predicted to gain under 4 meV more in the first or 8 meV in the second (16 after its first step), and that gain is counted. One that runs out of steps may have up to 50 meV left. The size correction (after Kumagai and Oba) uses a static permittivity of 5.8 to 14.8 by axis. That correction takes the crystal as uniform, and served for the search's comparisons of sites, structures and spins in PBEsol and r²SCAN+rVV10, and for relaxation energies. For the formation energies and levels it was then replaced, in each functional and supercell, by a like correction for a Gaussian charge in a stack of dielectric slabs, one for each layer, with 0.7 Å of vacuum between them and the same overall permittivities. That includes a dipole across the nearest gap between layers, whose size was matched to the far atoms' potentials. None of the tests against measurements used the slabs. Of the structures in PBEsol, 28 began from random places, at charges of +3, +2 and +1. Where PBEsol left other forms near the best there, the lowest few were relaxed in r²SCAN+rVV10 too. That stage found no clearly lower state that is counted.", "Only its likeliest places and some random ones were calculated, so a lower one may have been missed.", "A guest that takes a host atom's site, and leaves that atom between the others, can count as this defect too, but the search often misses such forms. The values aren't compared with those of the two as separate defects, which may cost less.", "Only the nearest neighbours are listed, so longer bonds may be left out.", "Every value leaves out spin–orbit coupling, which in r²SCAN+rVV10 hardly changes the host's gap.", "The host was relaxed with its symmetry kept. On a coarser k-mesh that both codes took, VASP's gap with the supercell's PAW files differs from our DFT code's in HSE06 by +0.013 eV (+0.9%), and in DD-RSH-CAM by +0.011 eV (+0.7%).", "DD-RSH-CAM's share of exact exchange comes from the electronic permittivity in r²SCAN, and wasn't made self-consistent. Fitted to the screening in the random-phase approximation on r²SCAN's bands, its inverse range is 1.39 Å⁻¹.", "The search can still miss a lower structure. In 91 settled defects of a random sample, twelve further random starting structures at each charge that they held lowered the least energy at some Fermi level by over 0.1 eV in 11, in r²SCAN's first supercell. The median of those falls was 0.4 eV (17% of the gap), and the largest 1.9 eV. Counting unstable charges too, 27 of 424 states fell by over 0.1 eV. This record's values include no such further random structures.", "To scale any error here, 0.1 eV is 6.8% of this crystal's gap in HSE06. The tests and other runs of ours that the methods' notes cite mostly used earlier builds of the programs."], "on r²SCAN+rVV10": ["Aligned by the mean electrostatic potential, HSE06's valence-band top lies 0.29 eV below r²SCAN+rVV10's, and its conduction-band bottom 0.17 eV above r²SCAN+rVV10's, whose gap is 1.02 eV with the supercell's settings. Unless it is said below, a deep level stays put while those edges move, so its depth changes by that edge's shift.", "With r²SCAN+rVV10, VASP also relaxed the states that are stable or nearly so in a larger supercell, of 114 atoms whose images lie 13.8 Å apart, and corrected them likewise. That changed their energies by +0.05 eV at +3, −0.04 eV at +2 and −0.09 eV at +1. In that cell they and the perfect crystal were last relaxed with four k-points in place of one, which by itself changed their energies by up to 0.01 eV. The results include those changes, while the structures and the relaxation that follows a capture are the first cell's. Any other charge takes the change of the nearest one that was repeated. Counting from the valence-band top, the first cell alone gave (+3/+2) at 0.13 eV; (+2/+1) at 0.46 eV; (+1/0) shallow, about 0.09 eV from the conduction-band bottom by a hydrogen-like model.", "The level (+1/0) is shallow: no supercell had that charge, and a hydrogen-like model with a calculated band mass of 0.78 free-electron masses binds it by roughly 0.09 eV.", "At a charge of +3, it has 6 S at 2.39 Å. At a charge of +2, with one unpaired electron and 79% of the atoms' spin on six Mo and one Al, it has 6 S at 2.41 Å. At a charge of +1, it has 6 S at 2.41 to 2.44 Å.", "From its element at 0 K, whatever else that would form, it costs 1.21 eV less.", "At a charge of +2 the defect can capture an electron from the conduction-band bottom, which frees 1.07 eV. The atoms then move, by 1.8 amu^½ Å in mass-weighted distance, and give 0.03 eV to phonons, so the emission peaks at 1.05 eV. They relax too little within the cell for the phonons' energy to be told from noise, but by a classical estimate the band is 0.09 eV wide at half its height at 300 K. As it came, that energy is 33 meV, for a Huang–Rhys factor of 0.8, which is only for information. The two states' parabolas cross 10.6 eV up, which is the classical barrier to capture without light. Any error in HSE06's gap passes into these energies. With so little relaxation the barrier can't be told from noise either. In our tests of an earlier version of this method in GaN, emission peaks were 0.15 to 0.9 eV too low, or 4 to 26% of its gap.", "Each layer's mean position in its plane was held, since in a supercell one defect can make whole layers slide, as it couldn't in a large crystal. No run was made at a charge of 0, so a deeper state there isn't ruled out. No run was made at a negative charge, since the search stops where PBEsol shows no level of the defect's own for more electrons, so such a state isn't ruled out. That near the valence-band top, and at so high a charge, (+3/+2) may not lie in the gap at all, given the error of the correction for the cell's size.", "The size correction reaches 1.8 eV in the first supercell, so the energy at a charge of +3 is less sure. The level (+3/+2) lies inside r²SCAN's own valence band, and would leave the gap if it moved with that edge to HSE06's.", "The chemical potentials rest on energies at 0 K in r²SCAN+rVV10, by our DFT code, of the elements, the host and any competing phases, each relaxed within its symmetry and searched for lower magnetic states in small cells. Those phases were picked from lists of known and predicted crystals by earlier calculations and learned potentials' estimates, so one may have been missed. Unmeasured cells that seem to be only the host with a little of the guest weren't counted."], "on HSE06": ["Our DFT code then relaxed the perfect cell and three of the defect's structures in HSE06, on the same lattice but without dispersion forces. The perfect cell's atoms moved by up to 0.02 Å, which gained 0.14 eV, and the defect's structures were given the same moves beforehand. The valence-band top and the gap of 1.35 eV are HSE06's by our DFT code for the crystal's own cell, whose atoms were relaxed likewise, but on a k-mesh and with its symmetry kept. That narrowed the gap by 0.13 eV.", "At each structure's end our DFT code searched for a lower electronic state, with the net spin free. The atoms were held in that search, so it can miss a state that is lower only once they have moved. For the states that count it found none more than 0.03 eV lower.", "With r²SCAN+rVV10, VASP also relaxed the states that are stable or nearly so in a larger supercell, of 114 atoms whose images lie 13.8 Å apart, and corrected them likewise. That changed their energies by +0.05 eV at +3, −0.04 eV at +2 and −0.09 eV at +1. In that cell they and the perfect crystal were last relaxed with four k-points in place of one, which by itself changed their energies by up to 0.01 eV. HSE06 wasn't run in that cell, and its energies at those charges are given the same changes. Any other charge takes the change of the nearest one that was repeated.", "As the Fermi level rises through the gap, the defect's charge goes from +3 to +2, then +1, then 0. (+3/+2) lies 0.02 eV above the valence-band top and 1.32 eV below the conduction-band bottom. (+2/+1) lies 0.37 eV above the valence-band top and 0.98 eV below the conduction-band bottom. (+1/0) is shallow: no supercell had that charge, and a hydrogen-like model with a calculated band mass of 0.78 free-electron masses binds it by roughly 0.09 eV. No negative state was found to be stable in the gap.", "Counting from the valence-band top, the study from r²SCAN+rVV10's energies, in HSE06's gap of 1.48 eV on r²SCAN's structure, has (+3/+2) at 0.05 eV; (+2/+1) at 0.40 eV; (+1/0) shallow, about 0.09 eV from the conduction-band bottom by a hydrogen-like model.", "At a charge of +3, it has 6 S at 2.39 Å. At a charge of +2, with one unpaired electron and 66% of the atoms' spin on one Al and six Mo, it has 6 S at 2.42 Å. At a charge of +1, it has 6 S at 2.44 Å.", "The defect's own relaxation in HSE06 gained 0.01 eV at +3, 0.00 eV at +2 and 0.00 eV at +1.", "At a charge of +2 the defect can capture an electron from the conduction-band bottom, which frees 0.98 eV. The atoms then move, by 1.7 amu^½ Å in mass-weighted distance, and give 0.02 eV to phonons, so the emission peaks at 0.95 eV. They relax too little within the cell for the phonons' energy to be told from noise, but by a classical estimate the band is 0.08 eV wide at half its height at 300 K. As it came, that energy is 29 meV, for a Huang–Rhys factor of 0.8, which is only for information. The two states' parabolas cross 9.8 eV up, which is the classical barrier to capture without light. Any error in HSE06's gap passes into these energies. With so little relaxation the barrier can't be told from noise either. This hybrid's light, as it's calculated here, wasn't checked against measurement.", "Each layer's mean position in its plane was held, since in a supercell one defect can make whole layers slide, as it couldn't in a large crystal. No run was made at a charge of 0, so a deeper state there isn't ruled out. No run was made at a negative charge, since the search stops where PBEsol shows no level of the defect's own for more electrons, so such a state isn't ruled out. That near the valence-band top, and at so high a charge, (+3/+2) may not lie in the gap at all, given the error of the correction for the cell's size.", "A shallow level's depth isn't the hybrid's own, since the model takes the mass and permittivity that the study in r²SCAN used."], "on DD-RSH-CAM": ["Our DFT code then relaxed the perfect cell and three of the defect's structures in DD-RSH-CAM, on the same lattice but without dispersion forces. The perfect cell's atoms moved by up to 0.02 Å, which gained 0.14 eV, and the defect's structures were given the same moves beforehand. The valence-band top and the gap of 1.38 eV are DD-RSH-CAM's by our DFT code for the crystal's own cell, whose atoms were relaxed likewise, but on a k-mesh and with its symmetry kept. That narrowed the gap by 0.11 eV. DD-RSH-CAM's share of exact exchange falls from 100% at short range to 8% at long range, which is the inverse of the crystal's electronic permittivity, and is half way between at 0.3 Å. Where a band edge is made of d levels whose shell isn't full, DD-RSH-CAM's gap can be far too wide: by 1 to 3 eV in the monoxides from MnO to NiO (Liu et al., 2020, J. Phys.: Condens. Matter 32, 015502). In our tests it is 0.7 eV too wide in TiO₂, whose shell is empty, and in LiCoO₂, whose cobalt has no moment, it is 6.5 eV where HSE06 gives 4.2.", "At each structure's end our DFT code searched for a lower electronic state, with the net spin free. The atoms were held in that search, so it can miss a state that is lower only once they have moved. For the states that count it found none more than 0.03 eV lower.", "With r²SCAN+rVV10, VASP also relaxed the states that are stable or nearly so in a larger supercell, of 114 atoms whose images lie 13.8 Å apart, and corrected them likewise. That changed their energies by +0.05 eV at +3, −0.04 eV at +2 and −0.09 eV at +1. In that cell they and the perfect crystal were last relaxed with four k-points in place of one, which by itself changed their energies by up to 0.01 eV. DD-RSH-CAM wasn't run in that cell, and its energies at those charges are given the same changes. Any other charge takes the change of the nearest one that was repeated.", "As the Fermi level rises through the gap, the defect's charge goes from +2 to +1, then 0. (+2/+1) lies 0.32 eV above the valence-band top and 1.06 eV below the conduction-band bottom. (+1/0) is shallow: no supercell had that charge, and a hydrogen-like model with a calculated band mass of 0.78 free-electron masses binds it by roughly 0.09 eV. No negative state was found to be stable in the gap.", "Counting from the valence-band top, the study from r²SCAN+rVV10's energies, in HSE06's gap of 1.5 eV, has (+3/+2) at 0.05 eV; (+2/+1) at 0.40 eV; (+1/0) shallow, about 0.09 eV from the conduction-band bottom by a hydrogen-like model. That puts (+3/+2) 1.43 eV and (+2/+1) 1.07 eV below HSE06's conduction-band bottom.", "At a charge of +2, with one unpaired electron and 67% of the atoms' spin on one Al and six Mo, it has 6 S at 2.42 Å. At a charge of +1, it has 6 S at 2.44 Å.", "The defect's own relaxation in DD-RSH-CAM gained 0.01 eV at +3, 0.00 eV at +2 and 0.00 eV at +1.", "At a charge of +2 the defect can capture an electron from the conduction-band bottom, which frees 1.06 eV. The atoms then move, by 1.8 amu^½ Å in mass-weighted distance, and give 0.03 eV to phonons, so the emission peaks at 1.03 eV. They relax too little within the cell for the phonons' energy to be told from noise, but by a classical estimate the band is 0.09 eV wide at half its height at 300 K. As it came, that energy is 27 meV, for a Huang–Rhys factor of 0.9, which is only for information. The two states' parabolas cross 10.5 eV up, which is the classical barrier to capture without light. Any error in DD-RSH-CAM's gap passes into these energies. With so little relaxation the barrier can't be told from noise either. This hybrid's light, as it's calculated here, wasn't checked against measurement.", "Each layer's mean position in its plane was held, since in a supercell one defect can make whole layers slide, as it couldn't in a large crystal. No run was made at a charge of 0, so a deeper state there isn't ruled out. No run was made at a negative charge, since the search stops where PBEsol shows no level of the defect's own for more electrons, so such a state isn't ruled out.", "A shallow level's depth isn't the hybrid's own, since the model takes the mass and permittivity that the study in r²SCAN used."]}, "run_times": ["HSE06 single point, with a search for lower states, in our DFT code, 2 runs (54 to 55 atoms): 76 to 177 s each on 8 vCPUs (AMD EPYC, Intel Xeon).", "HSE06 relaxation, with a search for lower states, in our DFT code, 4 runs (54 to 55 atoms): 97 to 778 s each on 8 vCPUs (AMD EPYC, Intel Xeon).", "HSE06 band edges of the host in our DFT code (6 atoms): 6 s on 16 vCPUs (AMD EPYC).", "HSE06 relaxation of the host's own cell in our DFT code (6 atoms): 13 s on 8 vCPUs (AMD EPYC).", "HSE06 band edges of the host in our DFT code (6 atoms): 16 s on 8 vCPUs (Intel Xeon).", "DD-RSH-CAM single point, with a search for lower states, in our DFT code, 2 runs (54 to 55 atoms): 72 to 197 s each on 8 vCPUs (AMD EPYC).", "DD-RSH-CAM relaxation, with a search for lower states, in our DFT code, 4 runs (54 to 55 atoms): 165 to 871 s each on 8 vCPUs (AMD EPYC, Intel Xeon).", "DD-RSH-CAM band edges of the host in our DFT code (6 atoms): 6 s on 16 vCPUs (AMD EPYC).", "DD-RSH-CAM relaxation of the host's own cell in our DFT code (6 atoms): 11 s on 8 vCPUs (AMD EPYC).", "DD-RSH-CAM band edges of the host in our DFT code (6 atoms): 17 s on 8 vCPUs (Intel Xeon).", "HSE06 single point of a reference in our DFT code (1 atoms): 11 s on 8 vCPUs (AMD EPYC).", "r²SCAN+rVV10 single point, with a search for lower states, in our DFT code, 4 runs (54 to 55 atoms): 57 to 202 s each on 8 vCPUs (AMD EPYC, Intel Xeon).", "r²SCAN+rVV10 single point of a reference in our DFT code (1 atoms): 2 s on 8 vCPUs (AMD EPYC).", "G₀W₀ of the host in our DFT code (6 atoms): 5 s on 32 vCPUs (AMD EPYC).", "G₀W₀ of a doped supercell in our DFT code, 2 runs (55 atoms): 69 to 71 s each on 16 vCPUs (Intel Xeon)."]}